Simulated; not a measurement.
{"formula": "Ge4Se3S", "space_group": "Pmn2_1", "property": "dielectric response", "method": {"name": "r²SCAN perturbation theory, at 0 K", "program": "dft", "known_error": "In our tests against measurements, in r²SCAN, electronic permittivities of main-group and closed-shell compounds were typically 4% too high (65 crystals)."}, "notes": ["In our tests on crystals that have gaps under 1.5 eV and no Pb or Bi, the electronic permittivity was up to 40% off.", "The indices and the reflectance, at normal incidence, hold well below the gap and above the vibrations, and the polarisability is by Clausius and Mossotti's relation. A single permittivity is a mean over directions, and the single index and the reflectance follow from the mean electronic permittivity. The principal indices are listed lowest first, and the birefringence is their spread.", "Tensors have x along a and y in the plane of a and b, and a Born tensor is that of the atom at its site's listed position, with a row for each direction of the field. An element's sites are numbered in the structure's order.", "The listed frequencies are harmonic, at Γ and transverse, with each degenerate set given once, and a negative one is imaginary. Stability away from Γ wasn't calculated."], "caution": "Some of these results are doubtful; see the notes after them.", "structure": {"cell": {"a": 11.241, "b": 5.733, "c": 5.728}, "sites": [["Ge", "2a", 0, 0.2075, 0], ["Ge", "2a", 0, 0.7789, 0.5245], ["Ge", "4b", 0.2488, 0.7232, 0.0049], ["Se", "2a", 0, 0.2253, 0.4562], ["Se", "4b", 0.2499, 0.2704, 0.9542], ["S", "2a", 0, 0.7882, 0.9498]], "relaxed_in": "r²SCAN", "starting_structure": "a calculated one from the Alexandria database"}, "values": {"static_permittivity": null, "electronic_permittivity": 21.0, "ionic_permittivity": null, "refractive_index": 4.58, "principal_refractive_indices": [4.181, 4.275, 5.213], "birefringence": 1.032, "reflectance_below_the_gap": 0.412, "electronic_polarisability_Å3_per_formula_unit": 38.3, "static_permittivity_tensor": null, "electronic_permittivity_tensor": [[27.2, 0, 0], [0, 17.5, 0], [0, 0, 18.3]], "born_charges_e": [{"site": "Ge1", "mean": 3.73, "tensor": [[4.59, 0, 0], [0, 2.49, 0.33], [0, 0.59, 4.1]]}, {"site": "Ge2", "mean": 3.61, "tensor": [[4.49, 0, 0], [0, 3.26, -0.06], [0, -0.31, 3.08]]}, {"site": "Ge3", "mean": 3.96, "tensor": [[4.15, 0.04, -0.11], [-0.04, 3.79, 0.21], [0.01, 0.48, 3.93]]}, {"site": "Se1", "mean": -3.79, "tensor": [[-4.24, 0, 0], [0, -3.33, 0.24], [0, 0.26, -3.81]]}, {"site": "Se2", "mean": -4.02, "tensor": [[-4.47, -0.23, -0.33], [-0.03, -3.68, -0.25], [-0.09, -0.38, -3.9]]}, {"site": "S", "mean": -3.42, "tensor": [[-4.2, 0, 0], [0, -2.64, -0.41], [0, -0.51, -3.43]]}], "infrared_active_frequencies_cm-1": [-80, 51, 53, 54, 70, 75, 76, 83, 83, 88, 90, 97, 97, 101, 103, 105, 108, 117, 121, 128, 139, 142, 144, 145, 146, 148, 154, 155, 158, 165, 170, 222, 231, 239, 240], "permittivity_that_each_adds": null, "other_optical_frequencies_cm-1": [-46, 51, 66, 73, 78, 85, 91, 118, 157, 179], "highest_polar_longitudinal_frequency_cm-1": 256}, "ground_state": {"method": "r²SCAN", "program": "dft", "energy_above_hull_meV_per_atom": 94, "magnetic_order": "none"}, "notes_on_the_results": {"notes": ["The least direct gap is only 1.01 eV in r²SCAN, whose gaps are usually too narrow, so the electronic permittivity and the figures that follow from it may be too large. In our tests r²SCAN's ε∞ was 7% above measurement in GaAs, but 29% in Cu₂O, whose band edge has d states.", "The static permittivity is too unsure to count as a result. A vibration at Γ is imaginary, at 80i cm⁻¹, so in r²SCAN the crystal would distort, unless zero-point motion or heat holds it. The ions' response holds only at a minimum. Moving the atoms along the vibration at 80i cm⁻¹ would lower the space group to Pc. From the electrons and the real vibrations alone, the static permittivity would be 99.4 along a, 32.2 along b and 39.6 along c, with a mean of 57.1.", "The lowest optical vibration's kinetic energy is 58% Ge, 22% Se and 20% S, and the highest one's 69% S and 28% Ge.", "By site, the lowest vibration's kinetic energy is 38% Ge3, 20% S, 13% Se1 and 10% Ge1.", "The remaining notes are on the crystal's structure and ground state.", "At its size, the gap in r²SCAN is typically 20 to 40% too narrow, by our tests, and can be under half the real one."]}, "run_times": {"this_property": ["r²SCAN DFPT Γ-point phonons, permittivity and Born charges with their ground state (16 atoms, 64 k-points, 512-point k-mesh for the density and further k-points of its own for the field's response): 12 min on 16 vCPUs (AMD EPYC)."]}}